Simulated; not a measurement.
{"property": "capture of carriers at a defect's level", "host": "wurtzite GaN", "formula": "GaN", "space_group": "P6_3mc", "defect": "Ca on a site of Ga next to Cd on a site of Ga", "symbol": "Ca_Ga–Cd_Ga", "level": "(-1/-2)", "series": ["Capture at the levels of Ca_Ga–Cd_Ga in wurtzite GaN", "Capture at the (-1/-2) level of Ca_Ga in wurtzite GaN, alone and with a neighbouring defect", "Capture at the (-1/-2) level of Cd_Ga in wurtzite GaN, alone and with a neighbouring defect"], "method": "Every value is calculated by DFT, and not measured, in our plane-wave PAW DFT code. Each is under its method's name: the screened hybrid HSE06; DD-r²SCAN, which is r²SCAN with a share of 1/ε∞ = 0.184 of unscreened exact exchange; the middle-range hybrid HISS; or plain r²SCAN, whose gap is too narrow. The cell has 156 sites, on r²SCAN's lattice, with one mean-value k-point and smooth cutoffs centred on 480 eV (HSE06 and HISS) and 510 eV (DD-r²SCAN and r²SCAN). Each charge's start came from a search of many sites, shapes and spins in r²SCAN and HSE06, on an earlier build. HSE06 relaxed those starts. To find two states that a downhill path joins, one charge's structure is then given the other charge and relaxed. Each method relaxed both states at those spins, and followed each along the line through the minima, with closed shells kept unpolarised. Lower electronic states were searched for at both minima's structures, and not at the other points. The points take a looser SCF tolerance than the default, which moved a test's energy by under 0.2 meV. Where the carrier leaves its orbital on the defect, the difference of the two curves is extended as a straight line. Levels have Kumagai and Oba's correction (Phys. Rev. B 89, 195205), and count from that method's own band edges. The ions beyond the cell are added, as a second vibration that a point charge displaces, to the relaxation energies, Huang–Rhys factors, light, barriers and cross-sections. Cross-sections follow Alkauskas, Yan and Van de Walle (Phys. Rev. B 90, 075202), on each method's anharmonic curves. All take HSE06's electron–phonon coupling with the bands within 26 meV of the edge, uncorrected for the cell's charge, and a point charge's Sommerfeld factor at HSE06's harmonic mean mass. That analysis is by our own code. There is no spin–orbit coupling, dispersion term, vibrational entropy or narrowing of the gap by vibrations.", "lab_check": {"result": "This kind missed most of the marks that were set before it was compared with measurements. Only its levels passed. The figures are HSE06's, mostly for Si, Ge and GaN, and no gate oxide or silicon nitride was checked.", "levels": "Passed in HSE06 and DD-r²SCAN, and missed in the other two. 55 of 57 were found, and missed by 0.13 eV on average (10% of the gap), and by up to 0.67. DD-r²SCAN's missed by 0.13, HISS's by 0.18 and r²SCAN's by 0.28. Differences within a host missed by 0.14 eV, which is 90% of their mean size, though those over 0.2 eV had the right sign in 93% of pairs. The only three in oxides (Ga₂O₃ and ZnO) were all about 0.4 eV too shallow (34 to 71% of their depth). HSE06's gaps of GaN and AlN are 8% too narrow, and the other hybrids' 5 to 16% too wide. Oxides' gaps may be further off.", "relaxation_energies": "Missed. 20 were too large by 0.17 eV on average (53% of the measured mean), as an offset and not a factor, and the other hybrids' were larger still. In GaN about 0.07 eV of that comes from how the measured ones are defined. Changes within a host were good to 28%, and those over 0.1 eV had the right sign in 96% of pairs. Ten phonon energies were 37% too low, largely as they leave out the ions beyond the cell.", "light": "Missed. All 16 energies were too low, by 0.45 eV on average (17%; DD-r²SCAN's missed by 12% and HISS's by 11%) and by up to 1.3 in ZnO, though changes over 0.2 eV within a host all had the right sign. Ten widths in GaN were within 11% on average, but their order was unreliable.", "cross_sections": "Missed badly. 30 of 44 got a value. The 16 that release under three times their relaxation energy were off by a median factor of 10, and by up to 10⁵. The other 14 were off by a median factor of about 6,000, and by up to 10¹⁰ or more, nearly all too low, as were all 7 at attractive centres.", "barriers": "Missed. The cross-sections' own had a value for only 11, which missed by 0.02 eV on average, or as much as their size. Of the 16 classical barriers on the curves, 8 were under 0.1 eV, and the rest were 0.12 to 2.3 eV. So a high barrier or a small cross-section here doesn't show that the real capture is slow."}, "known_error": "A random sample, of 69 levels of 25 defects, was repeated in HSE06 in a cell about twice as large, at one k-point. In gaps over 2 eV the levels moved by 0.3% of the gap on average, the relaxation energies by 1.5% of their mean and the barriers by 5% of theirs. In narrower gaps those were 1.3%, 7% and 27%, the last mostly in a few cases. Cross-sections typically moved under twofold, but at worst by over 10⁵ (in Ge). By the later, fuller set of those repeats, about one in nine distances between the minima, and one in seven Huang–Rhys factors, moved by 10% or more. Searching 26 crossings in all coordinates changed their barriers by about 20% of their mean, and lowered 5 by over 0.1 eV. In a small cell, VASP's HSE06 repeated 172 sums of the two relaxation energies to 0.3% of their mean in the wider gaps, and to 0.5% in the narrower. In one more it ended in another electronic state, and was 55% higher. A barrier that rests on an extended curve is rough. Searching 61 defects again, with three times the random moves, found a lower state at 7 of their 183 stable charges (4%).", "definitions": "Q is the mass-weighted distance along the straight line from the higher charge's minimum (x = 0) to the lower's (x = 1). A charge's relaxation energy is its energy at the other's structure above its own minimum. Its phonon energy is from the cell's curvature along Q about that minimum, and its Huang–Rhys factor counts the phonons in its relaxation. A barrier on the curves is the least classical energy at which the two states meet, with the carrier at its band's edge. Tunnelling or a crossing off the line can make a real activation energy far lower, and a repulsive centre's field adds to it. Marcus's is (released − λ)²/4λ, for the mean relaxation energy λ, where the two are within twofold. A capture is inverted if it releases more than the final charge's relaxation energy. Light's energies are vertical ones, between the level and that band's edge. They're given where they lie in the gap and both charges keep the carrier on the defect, and don't show that it glows. A width is at half height, for a Gaussian. It takes one vibration along the line for all those in the cell, and so is narrower than they would give wherever soft and stiff ones both take part. A cross-section is for direct capture by many phonons alone, into one final structure, and is the coefficient over √(3kT/m), with the density-of-states mass. It leaves out capture through excited or hydrogen-like states, other vibrations, Auger capture and light, so a real one can be far larger. The carrier is taken to be in its band, though many oxides trap holes by themselves. A host's atom between the sites, with an empty site beside it, has sometimes just swung aside by about 1 Å, with its bonds whole. A small v is a vacancy.", "notes_with_values_in_HSE06_unless_they_name_another_method": ["Some of these results are doubtful; see the notes after them."], "band_gap_eV": {"HSE06": 3.21, "DD-r²SCAN": 3.69, "HISS": 4.06, "r²SCAN": 2.36}, "level_above_valence_band_eV": {"HSE06": 1.33, "DD-r²SCAN": 1.63, "HISS": 1.72, "r²SCAN": 0.93}, "distance_between_the_minima_u½Å": {"HSE06": 2.02, "DD-r²SCAN": 2.09, "HISS": 2.13, "r²SCAN": 1.69}, "longest_move_of_an_atom_Å": {"HSE06": 0.17, "DD-r²SCAN": 0.17, "HISS": 0.16, "r²SCAN": 0.17}, "part_of_each_relaxation_energy_from_ions_beyond_the_cell_eV": 0.14, "states": [{"charge": -1, "net_spin_μB": 1, "structure_in_HSE06": "One Cd lies on a 4-fold site of Ga, with 4 N at 2.15 to 2.18 Å. One Ca lies on a 4-fold site of Ga, with 4 N at 2.21 to 2.25 Å. Those two atoms are 3.13 Å apart.", "relaxation_energy_eV": {"HSE06": 0.49, "DD-r²SCAN": 0.54, "HISS": 0.63, "r²SCAN": 0.34}, "phonon_energy_meV": {"HSE06": 28, "DD-r²SCAN": 28, "HISS": 30, "r²SCAN": 26}, "Huang_Rhys_factor": {"HSE06": 14.0, "DD-r²SCAN": 16.0, "HISS": 18.0, "r²SCAN": 9.3}}, {"charge": -2, "net_spin_μB": 0, "structure_in_HSE06": "One Cd lies on a 4-fold site of Ga, with 4 N at 2.14 to 2.19 Å. One Ca lies on a 4-fold site of Ga, with 4 N at 2.17 to 2.25 Å. Those two atoms are 3.15 Å apart.", "relaxation_energy_eV": {"HSE06": 0.56, "DD-r²SCAN": 0.6, "HISS": 0.67, "r²SCAN": 0.42}, "phonon_energy_meV": {"HSE06": 30, "DD-r²SCAN": 30, "HISS": 32, "r²SCAN": 28}, "Huang_Rhys_factor": {"HSE06": 16.0, "DD-r²SCAN": 17.0, "HISS": 18.0, "r²SCAN": 11.0}}], "electron_capture": {"reaction": "Ca_Ga–Cd_Ga(-1) + e⁻ → Ca_Ga–Cd_Ga(-2)", "centre": "repulsive", "energy_released_eV": {"HSE06": 1.88, "DD-r²SCAN": 2.06, "HISS": 2.34, "r²SCAN": 1.43}, "Marcus's_barrier_eV": {"HSE06": 0.86, "DD-r²SCAN": 0.98, "HISS": 1.1, "r²SCAN": 0.73}, "emitted_light_eV": {"HSE06": 1.31, "DD-r²SCAN": 1.46, "HISS": 1.66, "r²SCAN": 1.01}, "its_width_at_0_K_eV": {"HSE06": 0.38, "DD-r²SCAN": 0.39, "HISS": 0.41, "r²SCAN": 0.35}, "absorbed_light_that_frees_the_carrier_eV": {"HSE06": 2.37, "DD-r²SCAN": 2.6, "HISS": 2.96, "r²SCAN": 1.77}, "doubts_on_the_cross_section": "In HSE06 the capture releases over three times its relaxation energy, where one vibration gives far too little, and other routes usually take over.", "direct_multiphonon_cross_section_at_300_K_cm²": {"HSE06": 4.9e-24, "DD-r²SCAN": "under 1e-24", "HISS": "under 1e-24", "r²SCAN": 2.6e-22}, "in_HSE06": {"coupling_eV_per_u½Å": 0.0067, "coupling_taken_at": "Ca_Ga–Cd_Ga(-2)", "Sommerfeld_factor_at_300_K": 0.034, "coefficient_at_300_K_cm³_per_s": 1.3e-16, "cross_section_cm²": {"150 K": "under 1e-24", "450 K": 7.9e-23}, "its_activation_energy_near_300_K_eV": 0.16}}, "hole_capture": {"reaction": "Ca_Ga–Cd_Ga(-2) + h⁺ → Ca_Ga–Cd_Ga(-1)", "centre": "attractive", "energy_released_eV": {"HSE06": 1.33, "DD-r²SCAN": 1.63, "HISS": 1.72, "r²SCAN": 0.93}, "barrier_rests_on_an_extended_curve_in": "HSE06, DD-r²SCAN, HISS and r²SCAN", "Marcus's_barrier_eV": {"HSE06": 0.31, "DD-r²SCAN": 0.49, "HISS": 0.44, "r²SCAN": 0.2}, "emitted_light_eV": {"HSE06": 0.84, "DD-r²SCAN": 1.09, "HISS": 1.1, "r²SCAN": 0.59}, "its_width_at_0_K_eV": {"HSE06": 0.34, "DD-r²SCAN": 0.35, "HISS": 0.38, "r²SCAN": 0.3}, "absorbed_light_that_frees_the_carrier_eV": {"HSE06": 1.9, "DD-r²SCAN": 2.23, "HISS": 2.4, "r²SCAN": 1.35}, "doubts_on_the_cross_section": "An attractive centre often captures much faster through its hydrogen-like states.", "direct_multiphonon_cross_section_at_300_K_cm²": {"HSE06": 6.1e-17, "DD-r²SCAN": 1.2e-18, "HISS": 1.8e-18, "r²SCAN": 7.4e-16}, "its_range_among_the_hybrids_in_decades": 1.7, "in_HSE06": {"coupling_eV_per_u½Å": 0.023, "coupling_taken_at": "Ca_Ga–Cd_Ga(-1)", "Sommerfeld_factor_at_300_K": 23.0, "coefficient_at_300_K_cm³_per_s": 6.1e-10, "cross_section_cm²": {"150 K": 3.7e-17, "450 K": 1.4e-16}, "its_activation_energy_near_300_K_eV": 0.04}}, "agreement_between_methods": {"the_level_lies": {"in the gap's lower half": "HSE06, DD-r²SCAN, HISS and r²SCAN"}, "the_lower_barrier_on_the_curves_is": {"the hole's": "HSE06, DD-r²SCAN, HISS and r²SCAN"}, "the_electron's_capture_is": {"inverted": "HSE06, DD-r²SCAN, HISS and r²SCAN"}, "the_hole's_capture_is": {"inverted": "HSE06, DD-r²SCAN, HISS and r²SCAN"}, "range_of_λ_among_the_hybrids_as_percent_of_its_mean": 21}, "atoms_in_HSE06": {"orbital_that_takes_the_carrier": "By Löwdin's projections at x = 0.5 and one k-point, which can make like atoms differ, it has 61% on N4 (mostly p) and 5% on N3 (mostly p), and 4% on the half of the atoms that is furthest from the defect.", "bonds_and_near_distances_that_change_most_Å_from_-1_to_-2": ["N4–Ca1 2.236 → 2.168", "N4–Ga2 1.903 → 1.838", "N4–Ga1 1.903 → 1.838", "N4–Cd1 2.184 → 2.140", "N1–Cd1 2.150 → 2.190", "N8–Ga2 1.943 → 1.975"], "columns": "atom | place at x = 0, in Å from the defect's middle | move to x = 1, in Å | moments at x = 0 and 1, in μB | Bader charges likewise", "nearest_atoms": ["Cd1 | 0.78 0.45 -1.28 | 0.01 0.01 0.10 | 0.04 0.00 | 1.00 0.98", "Ca1 | -0.78 -0.45 1.28 | -0.07 -0.04 0.07 | 0.06 0.00 | 1.46 1.45", "N2 | 0.79 2.51 -1.89 | 0.00 0.00 -0.01 | 0.03 0.00 | -1.65 -1.67", "N3 | 2.57 -0.58 -1.89 | 0.00 0.00 -0.01 | 0.03 0.00 | -1.64 -1.67", "N4 | 1.13 0.64 0.86 | -0.13 -0.08 0.08 | 0.65 0.00 | -1.30 -1.70", "N5 | -0.82 -2.57 0.68 | 0.00 -0.04 -0.02 | 0.01 0.00 | -1.74 -1.75", "N6 | -2.64 0.58 0.68 | -0.03 0.02 -0.01 | 0.01 0.00 | -1.74 -1.75", "N7 | -0.80 -0.47 3.53 | -0.02 -0.01 0.07 | 0.00 0.00 | -1.74 -1.74", "Ga1 | 0.82 2.42 1.47 | 0.01 -0.09 -0.03 | 0.02 0.00 | 1.68 1.68", "Ga2 | 2.52 -0.51 1.47 | -0.07 0.05 -0.03 | 0.02 0.00 | 1.68 1.68", "N8 | 2.37 -2.32 0.78 | 0.01 0.00 0.00 | 0.00 0.00 | -1.69 -1.69"]}, "curves_in_HSE06": {"columns": "x | Q in u½Å | the cell's energy in eV above its own minimum, of Ca_Ga–Cd_Ga(-1) | of Ca_Ga–Cd_Ga(-2). Brackets mark a point that the curve leaves out, as one charge's electrons are changing their state there or before it, and a dash one that wasn't obtained.", "points": ["-2.61 | -5.28 | 2.590 | (5.037)", "-1.91 | -3.87 | 1.396 | 3.369", "-1.26 | -2.54 | 0.602 | 2.072", "-0.62 | -1.25 | 0.145 | 1.088", "0.00 | 0.00 | 0.000 | 0.421", "0.25 | 0.51 | 0.023 | 0.238", "0.50 | 1.01 | 0.091 | 0.106", "0.75 | 1.52 | 0.201 | 0.027", "1.00 | 2.02 | 0.350 | 0.000", "1.57 | 3.19 | (0.795) | 0.141", "2.18 | 4.42 | – | 0.600", "2.81 | 5.69 | – | 1.398", "3.47 | 7.02 | – | 2.597"]}, "host_crystal": {"primitive_cell_Å": ["3.1839 0.0000 0.0000", "-1.5920 2.7574 0.0000", "0.0000 0.0000 5.1846"], "supercell_matrix": [[3, -1, 1], [-2, -3, 2], [1, -2, -2]], "nearest_image_Å": 12.6, "means_over_directions_in_r²SCAN": {"optical_permittivity": 5.43, "static_permittivity": 9.95, "mean_longitudinal_optical_phonon_meV": 91}, "masses_of_one_band_and_valley_in_HSE06": {"electron": {"density_of_states": 0.2, "harmonic_mean": 0.2}, "hole": {"density_of_states": 1.4, "harmonic_mean": 0.51}}}, "notes_on_the_results": {"notes_with_values_in_HSE06_unless_they_name_another_method": ["This Ca_Ga–Cd_Ga(-2) lies 0.03 eV above the lowest that was found at that charge. The level between the two charges' lowest states is at 1.31 eV from the valence band's edge.", "In the search for starts this pair at -2 lay above its separated parts at every Fermi level, so there it isn't bound, and would last only while they can't move."]}, "run_times": ["HSE06 relaxation and search for lower electronic states in our DFT code, 3 runs (156 atoms): 23 to 40 s each on one H100.", "HSE06 in our DFT code: both charges' relaxations, the points of both curves, and the searches for lower electronic states (156 atoms): 173 s on one H100.", "HSE06 relaxation of the perfect supercell, and band edges in the primitive cell, in our DFT code (156 atoms): 19 s on one H200.", "HSE06 electron–phonon couplings with the band edges in our DFT code (156 atoms): 125 s on one H100.", "DD-r²SCAN in our DFT code: both charges' relaxations, the points of both curves, and the searches for lower electronic states (156 atoms): 200 s on one H100.", "DD-r²SCAN relaxation of the perfect supercell, and band edges in the primitive cell, in our DFT code (156 atoms): 17 s on one H200.", "HISS in our DFT code: both charges' relaxations, the points of both curves, and the searches for lower electronic states (156 atoms): 327 s on one H100.", "HISS relaxation of the perfect supercell, and band edges in the primitive cell, in our DFT code (156 atoms): 28 s on one H200.", "r²SCAN in our DFT code: both charges' relaxations, the points of both curves, and the searches for lower electronic states (156 atoms): 844 s on 32 vCPUs (AMD EPYC 9755).", "r²SCAN relaxation of the perfect supercell, and band edges in the primitive cell, in our DFT code (156 atoms): 12 s on one H200."]}